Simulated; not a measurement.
{"formula": "Ca5InSi2", "space_group": "I4/mcm", "property": "electric field gradients and quadrupole couplings", "method": {"name": "r²SCAN", "program": "dft", "known_error": "These runs use the DFT code's usual PAW data, as the ground state did."}, "notes": ["The gradients are for atoms at rest. Vzz is the tensor's principal value of largest size. A coupling is the size of eQVzz/h, for the isotope's tabulated quadrupole moment Q (Stone, IAEA, INDC(NDS)-0833, 2021). A site's number counts its element's sites in the structure's order.", "Spin–orbit coupling is left out, which can move the gradients at and beside In. In our tests it moved some heavy elements' by next to nothing, and Bi's in Bi₂Se₃ by over half.", "The gradients are those of the magnetic state, whose order, uneven filling of the orbitals or slight distortion can give a site a gradient or an asymmetry that the structure's symmetry forbids. Where it makes a site's atoms differ, the largest is given. An NQR line leaves out the hyperfine field of that order, which would split it."], "caution": "Some of these results are doubtful; see the notes after them.", "structure": {"cell": {"a": 7.789, "c": 15.277}, "sites": [["Ca", "4c", 0, 0, 0], ["Ca", "16l", 0.1771, 0.6771, 0.1355], ["In", "4a", 0, 0, 0.25], ["Si", "8h", 0.3895, 0.8895, 0]], "relaxed_in": "r²SCAN", "starting_structure": "a guess, made by putting other elements into another crystal's structure, and relaxing or resizing it with learned potentials"}, "values": {"sites": {"Ca1": {"Vzz_1e21_V_per_m2": 3.2, "asymmetry": 0.0, "isotope": "43Ca", "quadrupole_coupling_size_MHz": 3.15, "highest_NQR_line_MHz": 0.676}, "Ca2": {"Vzz_1e21_V_per_m2": 1.62, "asymmetry": 0.26, "isotope": "43Ca", "quadrupole_coupling_size_MHz": 1.59, "highest_NQR_line_MHz": 0.339}, "In": {"Vzz_1e21_V_per_m2": -8.75, "asymmetry": 0.0, "Vzz_axis": "along c", "isotope": "115In", "quadrupole_coupling_size_MHz": 163, "highest_NQR_line_MHz": 27.2}, "Si": {"Vzz_1e21_V_per_m2": 2.65, "asymmetry": 0.96}}}, "ground_state": {"method": "r²SCAN", "program": "dft", "energy_above_hull_meV_per_atom": 0, "magnetic_order": "antiferromagnetic"}, "notes_on_the_results": {"notes": ["At Ca1, Ca2 and Si, a coarser mesh of k-points may change the gradient by up to a quarter, or by 0.04 × 10²¹ V/m² where it is small.", "Where the asymmetry is near 1, Vzz's sign and axis say little.", "The remaining notes are on the crystal's structure and ground state.", "DFT often gives a metal weak moments that the real one lacks, so this one's may not be real."]}, "run_times": {"this_property": ["r²SCAN single point with electric field gradients (32 atoms, 128 k-points, spin-polarised): 86 s on 16 vCPUs (Intel Xeon).", "r²SCAN single point with electric field gradients on a coarser k-mesh as a check (32 atoms, 64 k-points, spin-polarised): 4.1 min on 4 vCPUs (Intel Xeon).", "Together these used 39 vCPU-minutes."]}}